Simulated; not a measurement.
{"film": "amorphous In–Zn oxide (In:Zn = 1:5)", "defect": "an oxygen vacancy", "method": "Plane-wave PAW DFT in VASP 6.6.1, with the potentials In_d, Ga_d_GW, Zn, O and H, at 450 eV, in a periodic amorphous cell of about 72 metal atoms, made self-consistent at the one k-point (¼, ¼, ¼). Each run begins with a rough one in PBEsol, which in a charged cell gives a BRMIX warning, as it starts from neutral atoms. Every run is a single point at a structure that r²SCAN relaxed in our DFT code, in a cell that a learned potential had quenched. A defect's structure is a minimum from a search about one site. It needn't be the lowest there, nor its charge the stable one. The cell has one defect for about 100 O, and a uniform background cancels any charge. Its O are matched to the perfect film's by the least movement, which also names any vacant site, and a distance from the defect is from the nearest of that site and its H. r²SCAN and LAK are meta-GGAs, and HSE06 is a screened hybrid. A quadrupole coupling, as NMR sees it, is C_Q = eQV_zz/h, where V_zz is the largest principal value in size of the electric field gradient at the nucleus, with the atoms at rest and no spin. η is that tensor's asymmetry, from 0 to 1, and near 1 the sign of C_Q means little. Q is 2.85783 for ²H, −25.58 for ¹⁷O, 772 for ¹¹⁵In, 107 for ⁷¹Ga and 122 for ⁶⁷Zn, in mb (Pyykkö, Mol. Phys. 116, 1328, 2018), the last good to 8%. The cores are frozen, so their polarisation is left out. The atoms described are any H, any hydroxyl's O, the nearest metal to any H on metal and, where electrons are trapped, the nearby metal or pair of metals whose spheres gain most s electrons in r²SCAN. Beside an H, those must also match the metals that hold the electrons in our DFT code. If that leaves no O or no metal, the most changed one is added, which is that within 4 Å whose 1s level the defect moves most, up or down. In, Ga and Zn count as bonded to O within 2.65, 2.35 and 2.5 Å, and to H within 2.45, 2.2 and 2.25, and H to O within 1.3.", "film's_making": "The film is modelled by 6 cubic, periodic and stoichiometric cells of 150 atoms, with no surface and no hydrogen of their own. A learned potential cooled each from a melt, at 30 K/ps from 1,900 to 700 K, at no pressure. Most compositions were cooled more slowly, but those like this one then tend to crystallise. 2 more of this film's cells were dropped for beginning to crystallise. r²SCAN relaxed the cells to zero pressure, though a cube keeps a shear stress of about 1 GPa, and aged them: it put a vacancy (neutral, and +2) or a proton at each O, or a hydride beside each metal atom, relaxed, undid that and relaxed again, and kept any form that was over 0.04 eV lower with no O–O or metal–metal bond. A wider search can still find lower ones. A sputtered or ALD film isn't made so, and its structure may differ.", "known_errors": "Against PySCF's r²SCAN with all electrons in 11 small molecules, the gradients at In, Ga and Zn were on average 10 to 12% too small with the usual potentials, and 2 to 4% with semicore ones, which free the next s and p shells. With either they were about 4% too small at O, and 3% too large at H. In four cells of amorphous InGaZnO₄, semicore potentials raised In's by 10%, Ga's by 9% and Zn's by 4%. No value here is corrected for that. In five defects' cells with the usual potentials, a cutoff of 600 eV or four k-points moved an element's in r²SCAN by under 1% on average. No larger cell was tried, and no second code has repeated a film.", "lab_check": "Against seven measured couplings of Zn, Ga and O in crystalline oxides and hydroxides, r²SCAN's median miss was 20%, which misses our bar of 15%, LAK's 20% and HSE06's 18%. r²SCAN's were 20 to 26% too small at three Ga, 43% at the one Zn, and up to 17% too large at three O. With semicore potentials, which we tried afterwards, its median miss was 18%. We found none at In or H, or in a film.", "series": "Quadrupole couplings: oxygen vacancies in amorphous In–Zn oxide (In:Zn = 1:5)", "cell": {"name": "cell 6, site 120", "atoms_with_no_defect": "In12 Zn60 O78", "side_Å": 12.22, "film's_density_g/cm³": 5.92}, "charge": "+2", "metals_about_the_vacant_site_in_the_perfect_film": "Zn4", "atoms_within_4_Å_of_the_defect_or_described_below,_by_their_numbers_in_this_cell,_xyz_in_Å": "the vacant site: 0.00 0.00 0.00; O 135: 0.92 1.67 0.43; Zn 56: -1.10 1.76 -0.25; Zn 65: 0.11 -1.03 -2.18; Zn 41: 2.28 0.80 -0.64; O 106: -1.55 -1.78 -1.31; O 119: 1.63 0.44 -2.45; O 101: 1.27 -2.40 -1.40; Zn 71: 1.45 1.36 2.34; O 140: 0.09 -2.64 1.57; O 115: -2.87 1.05 -0.77; O 103: -1.57 2.19 1.65; Zn 12: -2.45 0.38 2.03; In 5: -1.66 -2.72 0.54; O 121: -0.94 2.38 -2.13; Zn 60: 1.52 -3.08 0.39; Zn 13: 0.11 -1.54 3.10; O 110: -3.05 -1.35 1.10; O 116: 3.47 -0.70 -0.20; Zn 29: -3.45 -0.78 -0.82; O 93: 1.78 -0.47 3.14; Zn 42: 0.86 2.20 -2.88; Zn 20: 0.86 3.59 0.65; O 91: -1.39 -0.36 3.47; O 87: -0.63 -0.16 -3.77; Zn 67: -2.39 1.01 -2.82", "about_this_form": ["The film doesn't go back once this defect is undone, so its changes include a lasting rearrangement."], "nuclei": [{"nucleus": "¹⁷O of atom 135", "is": "the most changed O within 4 Å", "neighbours_(and_how_many_O_each_metal_has)": "Zn at 1.93 Å (3 O), Zn at 1.94 Å (4 O), Zn at 2.01 Å (4 O), Zn at 2.13 Å (4 O)", "from_the_defect_Å": 1.95, "in_the_perfect_film": "Zn at 1.84 Å (3 O), Zn at 1.96 Å (4 O), Zn at 1.96 Å (4 O), Zn at 2.21 Å (5 O)", "moved_from_there_Å": 1.15, "in_the_perfect_film_in_r²SCAN": {"C_Q_MHz": 2.95, "η": 0.89}, "C_Q_MHz": {"r²SCAN": 1.69, "LAK": -1.59, "HSE06": 1.78}, "η": {"r²SCAN": 0.95, "LAK": 0.95, "HSE06": 0.94}}, {"nucleus": "⁶⁷Zn of atom 41", "is": "the most changed metal within 4 Å", "neighbours": "O at 1.94, 1.96, 1.96 and 2.11 Å; nearest metal Zn at 2.72 Å", "from_the_defect_Å": 2.5, "in_the_perfect_film": "O at 1.96, 1.98, 2.00 and 2.01 Å; nearest metal Zn at 2.83 Å", "moved_from_there_Å": 0.51, "in_the_perfect_film_in_r²SCAN": {"C_Q_MHz": 14.2, "η": 0.52}, "C_Q_MHz": {"r²SCAN": 20.7, "LAK": 21.1, "HSE06": 21.1}, "η": {"r²SCAN": 0.54, "LAK": 0.54, "HSE06": 0.56}}], "other_atoms_within_4_Å": {"columns": "the atom (and its neighbours), its distance from the defect in Å, C_Q in MHz in the perfect film in r²SCAN, the same here in r²SCAN, LAK and HSE06, and η here in r²SCAN", "rows": ["Zn 56 (4 O) 2.09 14.7 38.8 39.7 39.2 0.19", "Zn 65 (4 O) 2.41 -12.8 40.6 41.6 40.9 0.43", "O 106 (InZn3) 2.70 2.52 3.08 2.86 3.23 0.34", "O 119 (Zn5, was Zn4) 2.98 2.33 -1.26 -1.23 -1.30 0.83", "O 101 (InZn3) 3.05 -3.05 -3.02 -2.87 -3.13 0.85", "Zn 71 (4 O) 3.06 26.1 24.0 24.5 24.4 0.54", "O 140 (InZn3) 3.08 -3.51 4.02 3.63 4.26 0.71", "O 115 (Zn4) 3.15 -2.23 2.46 2.23 2.56 0.86", "O 103 (InZn3) 3.16 4.11 4.64 4.45 4.80 0.19", "Zn 12 (4 O) 3.21 30.8 24.2 24.7 24.5 0.56", "In 5 (4 O) 3.23 251 -168 -166 -179 0.93", "O 121 (InZn3) 3.33 -1.59 1.37 1.27 1.46 0.26", "Zn 60 (4 O) 3.45 -14.9 -14.5 -14.8 -15.3 0.56", "Zn 13 (4 O) 3.46 12.4 23.0 23.6 23.5 0.54", "O 110 (InZn3) 3.51 -2.44 -2.11 -1.90 -2.32 0.40", "O 116 (In2Zn2) 3.54 2.83 -1.95 -1.91 -1.98 0.92", "Zn 29 (5 O, was 4 O) 3.63 16.4 18.9 19.2 19.1 0.63", "O 93 (InZn3) 3.64 -2.41 -2.47 -2.29 -2.64 0.28", "Zn 42 (4 O) 3.73 19.9 18.0 18.2 18.2 0.82", "Zn 20 (3 O) 3.75 51.4 51.8 52.9 52.4 0.04", "O 91 (Zn4) 3.76 2.48 -2.54 -2.40 -2.62 0.20", "O 87 (Zn4) 3.83 -2.07 1.22 1.20 1.24 0.82", "Zn 67 (5 O) 3.83 5.5 16.4 16.9 16.8 0.69"]}, "run_times": ["r²SCAN ground state, with core levels and field gradients, in VASP, 2 runs (149 to 150 atoms): 416 to 516 s each on 16 vCPUs (AMD EPYC).", "LAK ground state, with core levels and field gradients, in VASP (149 atoms): 467 s on 16 vCPUs (Intel Xeon).", "HSE06 ground state, with core levels and field gradients, in VASP (149 atoms): 1,932 s on 16 vCPUs (AMD EPYC)."]}